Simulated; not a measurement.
{"formula": "YGeTe4", "space_group": "Cmc2_1", "property": "orbital make-up of the electronic states", "method": {"name": "r²SCAN+rVV10, with Löwdin's projections of the states", "program": "our DFT code", "known_error": "In our tests on 61 crystals, our DFT code and VASP agreed within 0.05 eV on a centre and 1 point on a share nine times in ten, but another choice of orbitals often changes a share by 10 to 60% of itself, and typically moves a centre by 0.1 eV, or by 0.3 for an early metal's d and 0.7 for a metal's p."}, "notes": ["Our DFT code projects the states on free atoms' orbitals, made orthogonal by Löwdin's method, and our own script averages over energy, so counts and shares are approximate.", "A shell's centre is the mean energy of the middle 80% of its filled states, over all its element's atoms, and its marks are the means around their 10% and 90% points. Its count includes its share of the bonds, so a formally empty shell has one too.", "Energies are from the Fermi level, and states are counted down to −17 eV. A shell may have gaps between its marks, so its centre is a mean and needn't be a level. Weight in a distant band can pull a mark far out, and the centre too.", "Densities of states are of both spins, and are converged to about 5%, except beside narrow peaks and in dips. Those at the Fermi level are averaged over about 0.1 eV, so beside a steep edge they take in its tail.", "The rest of the states lies in shells that aren't named, such as most elements' outer s, or in no orbital, as between the atoms. Most metals' empty p shells aren't projected on, so their neighbours' counts and shares take in part of that weight.", "The d shell of Y is wide enough to take in part of the neighbours' states, so its weight in the filled states and at the Fermi level can be too high.", "These states are calculated without spin–orbit coupling, which would split Te 5p."], "structure": {"cell": {"a": 4.015, "b": 16.491, "c": 11.51}, "sites": [["Y", "4a", 0, 0.1598, 0], ["Ge", "4a", 0, 0.2747, 0.2188], ["Te", "4a", 0, 0.1169, 0.7383], ["Te", "4a", 0, 0.2081, 0.4298], ["Te", "4a", 0, 0.4047, 0.6965], ["Te", "4a", 0, 0.486, 0.4902]], "relaxed_in": "r²SCAN+rVV10", "starting_structure": "a calculated one from the Alexandria database"}, "values": {"filled_shells": {"Y 4d": {"electrons_per_atom": 2.1, "centre_eV": null, "lower_mark_eV": null, "upper_mark_eV": -0.5}, "Ge 4s": {"electrons_per_atom": 1.6, "centre_eV": -7.76, "lower_mark_eV": -11.8, "upper_mark_eV": -2.7}, "Ge 4p": {"electrons_per_atom": 2.4, "centre_eV": null, "lower_mark_eV": null, "upper_mark_eV": -0.9}, "Te 5s": {"electrons_per_atom": 1.8, "centre_eV": -10.7, "lower_mark_eV": -12.3, "upper_mark_eV": -6.6}, "Te 5p": {"electrons_per_atom": 4.2, "centre_eV": -2.23, "lower_mark_eV": -4.7, "upper_mark_eV": -0.6}}, "states_at_the_fermi_level_per_eV_per_atom": 0.32, "mean_states_per_eV_per_atom_in_ranges_from_the_fermi_level": {"−1.5 to 0 eV": 0.82, "−0.3 to 0 eV": 0.46, "0 to 0.3 eV": 0.27, "0 to 1.5 eV": 0.11}, "shares_at_the_fermi_level_percent": {"Te 5p": 75, "Y 4d": 11, "Ge 4p": 7, "Ge 4s": 4, "Te 5s": 1, "the rest": 2}, "states_at_the_fermi_level_per_eV_per_atom_of_its_element": {"Y 4d": 0.2, "Ge 4s": 0.079, "Ge 4p": 0.14, "Te 5s": 0.004, "Te 5p": 0.36}}, "ground_state": {"method": "r²SCAN+rVV10", "program": "our DFT code", "energy_above_hull_meV_per_atom": 79, "magnetic_order": "none"}, "notes_on_the_results": {"notes": ["Part of Y 4d lies far down, among the s bands, which pull its lower mark down to −9.5 eV, and can pull its centre too, which comes out at −2.46 eV, so neither is given as a value.", "Part of Ge 4p lies far down, among the s bands, which pull its lower mark down to −9.9 eV, and can pull its centre too, which comes out at −3.30 eV, so neither is given as a value.", "Within 1.5 eV of the Fermi level the density of states, per eV and atom and averaged over about 0.1 eV, is highest (1.15) at −0.95 eV. It stays above half of that from −2.73 to −0.28 eV, which reaches beyond those 1.5 eV. Unaveraged, it is under 0.002, as in a gap or a very light band, from about +0.74 to +1.34 eV."]}, "run_times": {"this_property": ["Our DFT code, r²SCAN+rVV10 single point with density of states (12 atoms, 243 k-points, 1,734-point k-mesh for the density of states): 5.6 min on 16 vCPUs (Intel Xeon)."]}}